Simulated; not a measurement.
{"material": "amorphous Al₇₄Hf₂₆ oxide", "nominal_atomic_percent": {"Al": 28.14, "Hf": 9.89, "O": 61.98}, "how_its_cells_were_made": "The learned potential PET-MAD-S 1.6 cooled 6 melts of about 100 atoms (starting temperature 3600 to 4300 K) at 80 to 96 K/ps, with its pressure corrected to DFT's, to 45% of their starting temperature, and then to 300 K in a few ps. VASP, in r²SCAN+rVV10 without spin, then relaxed each glass's atoms and volume at 0 K. Springs kept the hot anions from pairing. So fast a quench leaves more disorder than a real glass has, and the composition may really crystallise or unmix.", "cell": "Number 1 of 6. One cell's values scatter about the glass's.", "atoms_in_the_cell": {"Al": 28, "Hf": 10, "O": 62}, "structure": {"method": "A learned potential's quench, last relaxed in r²SCAN+rVV10 by our DFT code.", "cubic_cell_side_angstrom": 10.391, "positions_angstrom": {"Al": [[3.45, 0.4, 3.16], [8.06, 9.84, 7.2], [5.11, 8.79, 6.53], [6.81, 5.22, 5.94], [5.07, 7.9, 3.68], [2.82, 4.48, 2.82], [2.46, 6.81, 8.64], [10.33, 1.72, 8.31], [5.64, 6.55, 8.71], [2.07, 9.82, 7.43], [7.56, 3.37, 2.75], [0.39, 3.74, 3.53], [0.57, 9.88, 2.2], [4.87, 3.77, 4.11], [10.35, 2.12, 0.58], [2.42, 9.08, 4.81], [10.25, 8.34, 9.7], [6.26, 9.06, 9.61], [1.11, 6.97, 3.71], [4.97, 3.14, 7.17], [0.91, 4.88, 7.38], [6.85, 7.68, 1.45], [2.75, 1.89, 8.96], [9.03, 0.92, 3.33], [9.12, 2.6, 6.09], [8.4, 5.02, 7.96], [4.1, 6.41, 0.86], [1.98, 4.27, 0.06]], "Hf": [[6.2, 1.29, 5.0], [7.25, 1.95, 8.82], [8.32, 7.81, 4.01], [10.21, 7.75, 6.64], [2.16, 2.28, 5.6], [9.03, 5.23, 0.85], [2.79, 9.46, 0.09], [6.29, 0.29, 1.59], [3.41, 5.98, 5.93], [5.26, 3.61, 0.43]], "O": [[8.27, 1.46, 4.86], [4.97, 5.44, 10.09], [1.34, 8.58, 3.07], [9.93, 6.75, 10.33], [8.37, 4.41, 9.56], [3.85, 5.19, 4.05], [2.07, 4.33, 6.07], [6.19, 1.74, 0.2], [5.03, 7.41, 5.4], [1.74, 5.16, 8.99], [3.35, 2.55, 7.46], [2.28, 0.54, 4.48], [1.67, 6.59, 7.0], [5.14, 7.03, 2.1], [6.34, 9.94, 5.97], [3.16, 7.48, 10.24], [1.29, 1.06, 7.21], [4.88, 9.67, 0.38], [7.41, 9.32, 0.73], [8.03, 3.98, 6.51], [4.47, 3.55, 2.34], [6.57, 3.39, 4.18], [6.61, 8.73, 3.12], [9.79, 5.89, 7.43], [1.06, 9.14, 6.06], [0.38, 3.86, 0.75], [9.2, 3.96, 2.77], [4.02, 6.36, 7.87], [10.07, 7.02, 4.7], [5.16, 4.56, 6.09], [7.02, 4.25, 1.36], [10.31, 3.32, 7.53], [2.04, 3.03, 3.46], [5.55, 8.33, 8.14], [0.6, 9.4, 0.49], [0.09, 2.74, 4.97], [9.31, 8.85, 8.27], [8.25, 6.81, 2.09], [3.08, 0.15, 8.87], [2.8, 5.29, 1.25], [6.27, 1.98, 6.86], [7.67, 1.59, 2.41], [1.51, 8.47, 8.68], [10.37, 1.28, 2.14], [8.53, 8.71, 5.89], [3.87, 9.15, 3.67], [5.75, 3.38, 8.77], [6.92, 5.95, 7.61], [3.47, 9.39, 6.42], [3.27, 3.03, 10.22], [1.13, 1.77, 9.67], [8.86, 1.19, 7.31], [7.02, 10.36, 8.62], [4.28, 2.38, 5.1], [6.52, 7.33, 10.12], [9.35, 9.62, 3.18], [5.15, 0.89, 3.17], [7.32, 6.27, 4.68], [2.49, 7.25, 4.73], [1.14, 5.32, 3.18], [2.49, 0.21, 1.71], [9.08, 1.79, 9.77]]}}, "density": {"method": "The volume that VASP's r²SCAN+rVV10 gave after the learned potential's quench.", "known_error": "It was 4% from the measured density (root mean square) in 45 oxide glasses and dense films.", "g_per_cm3": 5.23}, "thermal_conductivity": {"method": "Calculated by the harmonic theory of Allen and Feldman, in r²SCAN+rVV10 without spin, by our plane-wave PAW DFT code. That relaxed the cell's atoms again at its volume, to 0.003 eV/Å, and found its force constants by perturbation theory, at 500 eV and Γ. They were interpolated to 4×4×4 wavevectors, with the long-ranged forces of the Born charges. A mode's diffusivity sums its couplings to the others by the heat flux, and we gave that sum's delta function a Gaussian's standard deviation of 1.4 meV, which is four spacings of the lower half of the modes. The modes have Bose–Einstein statistics, and the structure is frozen at every temperature. Anharmonicity, the long free paths of sound waves, any electrons' heat and a film's interfaces are left out.", "known_error": "It usually reads low, and it failed its check on films. For about 55 bulk oxide glasses at room temperature, it gave a median 0.8 of the measured value, and 0.65 to 1.1 for eight in ten. About a quarter of those were measured as diffusivities, which we multiplied by our own heat capacities. For 19 oxide and nitride films the median was 0.8 too, but that range was 0.5 to 1.6, and it predicted the changes between one laboratory's films no better than assuming none. In–Zn and In–Ga–Zn oxides read 0.45 to 0.75, and no oxide of Hf or Zr could be checked. Other temperatures are nearly unchecked, and the cold values can be much lower still, as Si₃N₄'s was at 100 K.", "at_300_k_w_per_m_k": 1.07, "along_x_y_and_z_at_300_k_w_per_m_k": [1.03, 0.998, 1.16], "by_temperature_w_per_m_k": {"100 K": 0.409, "150 K": 0.64, "200 K": 0.823, "250 K": 0.962, "300 K": 1.07, "400 K": 1.2, "500 K": 1.28, "600 K": 1.33}}, "dielectric_response": {"method": "Perturbation theory in r²SCAN+rVV10 by our DFT code, on a shifted 2×2×2 mesh, with the ions' part from the harmonic modes at Γ. One soft mode can dominate that part in a cell.", "known_error": "These weren't themselves checked against measurements. In 356 oxide cells both constants were a median 2% above those of a method in VASP, whose static constant erred by about 25% against measured oxides. That one was 1.6 to 1.8 times too high for five of nine films with much La or Zr, and only 0.4 to 0.6 of the four highest measured constants, those of Nb₂O₅, SrTa₂O₆, LaLuO₃ and a bismuth borate.", "electronic_dielectric_constant": 3.3, "static_dielectric_constant": 11.6, "mean_born_charges_e": {"Al": 2.85, "Hf": 4.74, "O": -2.05}}, "run_times": ["r²SCAN+rVV10 relaxation, perturbation theory with a field and Allen–Feldman sums in our DFT code (100 atoms): 406 s on 16 vCPUs (AMD EPYC)."]}